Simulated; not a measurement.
{"formula": "PbSe", "space_group": "Fm-3m", "property": "the gap in a hybrid made for molecules, with unscreened exchange at long range", "method": {"name": "a long-range corrected hybrid, starting from the crystal as relaxed in r²SCAN+rVV10", "program": "dft", "settings": {"hybrid": "LC-wPBE"}, "run_in": "LC-ωPBE", "as_run": ["The DFT code calculated the crystal as relaxed in r²SCAN+rVV10, with no atom moved, in LC-ωPBE, which has no exact exchange at short range and 100% at long range, on PBE."], "in_general": "CAM-B3LYP (Yanai et al., 2004) and LC-ωPBE (Vydrov and Scuseria, 2006) lack a crystal's screening. Spin–orbit coupling and zero-point motion are left out. Allowing for those, in our tests CAM-B3LYP's gaps were 1 to 3 eV too wide in semiconductors and main-group oxides, and LC-ωPBE's 4 to 5, reaching 5 and 7 with partly filled d shells. CAM-B3LYP was within about 1 eV in alkali halides and alkaline-earth fluorides. The DFT code gives the levels and the moments. Our own scripts find the band edges, taking levels between the k-mesh's points from a like hybrid of shorter range.", "caveats": ["Spin–orbit coupling, which is left out, may narrow this gap. In our tests on 186 insulators with lead, pooled over methods from PBE and r²SCAN to hybrids and G₀W₀, it took 0.3 eV off the gap in the median, and up to 1.4."]}, "notes": ["The DFT code calculated the crystal as relaxed in r²SCAN+rVV10, with no atom moved, in LC-ωPBE, which has no exact exchange at short range and 100% at long range, on PBE."], "values": {"band_gap_by_LC-ωPBE_in_eV": 4.41}, "structure": {"cell": {"a": 6.14}, "sites": [["Pb", "4a", 0, 0, 0], ["Se", "4b", 0.5, 0.5, 0.5]], "relaxed_in": "r²SCAN+rVV10", "starting_structure": "a measured one from the Crystallography Open Database"}, "notes_on_the_results": {"notes": ["Band gap (LC-ωPBE): 4.41 eV, direct, at L. Spin–orbit coupling, which is left out, may narrow this gap. In our tests on 186 insulators with lead, pooled over methods from PBE and r²SCAN to hybrids and G₀W₀, it took 0.3 eV off the gap in the median, and up to 1.4. r²SCAN+rVV10's own gap is 0.57 eV, and direct."]}, "run_times": {"this_calculation": ["LC-ωPBE single point (2 atoms, 6×6×6 k-mesh): 7 s on 16 vCPUs (Intel Xeon)."]}}